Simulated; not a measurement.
{"formula": "HfTa2Ga", "space_group": "Cmcm", "property": "plasma frequency and Fermi velocity", "method": {"name": "r²SCAN", "program": "The DFT code and BoltzTraP2 26.3.1", "known_error": "In our tests on 28 metals, its plasma frequencies missed the measured ones by 13% in the median and were mostly too high, most of all in the magnets Fe and FeSn, at 1.7 and 2.6 times the measured."}, "notes": ["BoltzTraP2 interpolated the bands from 1582 irreducible k-points. The sums over the Fermi surface are at 300 K, without spin–orbit coupling. The plasma frequency is Drude's, unscreened. All electrons are taken to have one mean free path λ, which isn't calculated. Correlations that make electrons heavier are left out."], "structure": {"cell": {"a": 4.192, "b": 19.672, "c": 3.594}, "sites": [["Hf", "4c", 0, 0.195, 0.25], ["Ta", "4c", 0, 0.5575, 0.25], ["Ta", "4c", 0, 0.9386, 0.25], ["Ga", "4c", 0, 0.3368, 0.25]], "relaxed_in": "r²SCAN", "starting_structure": "a calculated one from the Alexandria database"}, "values": {"plasma_frequency_eV": 4.26, "rms_fermi_velocity_1e5_m_per_s": 3.91, "resistivity_times_mean_free_path_1e-16_ohm_m2": 11.6, "lowest_plasma_frequency_eV": 2.77, "highest_plasma_frequency_eV": 5.62, "resistivity_times_mean_free_path_along_best_axis_1e-16_ohm_m2": 6.72, "resistivity_times_mean_free_path_along_worst_axis_1e-16_ohm_m2": 24.7}, "ground_state": {"method": "r²SCAN", "program": "dft", "energy_above_hull_meV_per_atom": 75, "magnetic_order": "none"}, "notes_on_the_results": {"notes": ["The plasma frequency is 5.62 eV along c, 3.89 along a and 2.77 along b, with a root mean square of 4.26. On their own k-mesh, these sums have 0.84 states per eV and atom at the Fermi level.", "The resistivity times λ is 6.72 × 10⁻¹⁶ Ω m² along c, 14.5 along a and 24.7 along b, with a harmonic mean of 11.6."]}, "run_times": {"this_property": ["r²SCAN single point with band energies (8 atoms, 280 k-points, bands at 102 k-points): 23 s on 4 vCPUs (AMD EPYC).", "r²SCAN single point with band energies, 6 runs (8 atoms, 280 k-points): from 14 s (bands at 258 k-points) to 26 s (bands at 1,582 k-points) on 16 vCPUs (AMD EPYC), summing to 1.7 min.", "BoltzTraP2, band interpolation and Boltzmann transport, 4 runs (8 atoms, 8 bands): from 4 s (102 irreducible k-points) to 13 s (1,582 irreducible k-points) on 4 vCPUs (AMD EPYC), summing to 26 s.", "Together these used 31 vCPU-minutes."]}}